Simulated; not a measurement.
{"formula": "CdS", "space_group": "P6_3mc", "property": "a dopant's or impurity's charge states, levels and formation energy", "of": {"defect": "Ni on Cd's site"}, "series": ["Guests on Cd's site in CdS (P6_3mc)", "Ni on Cd's site in different crystals"], "results": {"r²SCAN+rVV10": {"method": {"name": "r²SCAN+rVV10 supercell at one k-point, searched from several starting structures in PBEsol, corrected for its size, and set against HSE06's band edges, with the energies of the states that are stable or nearly so from a larger supercell of 96 atoms", "program": "VASP 6.6.1 for the supercells and the alignment of the band edges, and our DFT code for the host's permittivities, gap in HSE06 and competing phases, with our own scripts for the search, the relaxations and the size correction", "known_error": "As it's run here, against 45 measured levels of 3d metals on a site (19 in Si or Ge), this method was 0.21 eV off on average, or 17% of the gap (101% at worst), and mostly too high, where guessing mid-gap is 24% off. Any that it didn't find in the gap (8) count as at its edge. That missed our pass mark, since it often mistook the change from one guest to another. As it's run here, 30 levels of 3d metals were 0.19 eV from measured ones on average, or 22% of their mean depth, and mostly too high. Any that it didn't find in the gap (1) count as at its edge. The tests of the method as it's run here weren't blind: the calculation, and our rules for which values count, were refined after results on those cases had been seen, though nothing was fitted to them. With earlier builds and no larger supercell, a blind test passed our mark on 28 levels of Ti to Cu, nearly all in tetrahedral semiconductors, whose depths were 0.18 eV from measured ones on average (21% of the mean depth), though both in gaps of over 3.5 eV were 0.8 eV too high. Formation energies were checked only for 8 interstitial 3d metals in Si, and were 0.43 eV (16%) from measured ones on average, and mostly too low.", "formation_energies": "They are VASP's, all raised by 0.03 eV, which is our DFT code's difference from it on single points at a charge of 0, each with its own elements. That is because VASP's PAW files here are lighter."}, "values": {"host_band_gap_in_HSE06_eV": 2.23, "stable_charges": [1, 0, -1], "transition_levels": [{"charges": "+1/0", "above_valence_band_eV": 0.46, "below_conduction_band_eV": 1.77}, {"charges": "0/-1", "above_valence_band_eV": 2.17, "below_conduction_band_eV": 0.06}], "formation_energy_with_fermi_level_at_valence_band_top_eV": {"+2": 1.07, "+1": 0.27, "0": 0.73, "-1": 2.89}, "formation_energy_with_fermi_level_in_mid_gap_eV": 0.73, "growth_for_these_energies": {"favours_the_defect": "most", "chemical_potentials_from_elements_at_0_K_eV": {"Ni": -0.13, "Cd": -0.65}, "in_equilibrium_with": ["solid NiS"]}, "unpaired_electrons": {"+1": 3, "0": 2, "-1": 1}, "capture_of_a_carrier": {"charge_before": 1, "captures": "electron", "zero_phonon_line_eV": 1.77, "relaxation_energy_eV": 0.3, "mean_phonon_energy_meV": 32, "huang_rhys_factor": 9.3, "classical_barrier_to_nonradiative_capture_eV": 1.79, "emission_peak_if_radiative_eV": 1.47, "emission_width_at_300_K_eV": 0.31}}, "bader_charges": {"method": "Bader's partition of r²SCAN+rVV10's density in our DFT code, on VASP's structures and spins, in units of e. They are usually much smaller than formal charges.", "by_the_cell's_charge": {"+1": {"guest": 0.91, "atom_that_it_replaces": 0.94, "nearest_neighbours": [{"element": "S", "count": 4, "mean_charge": -0.84, "in_the_perfect_crystal": -0.94}]}, "0": {"guest": 0.89, "atom_that_it_replaces": 0.94, "nearest_neighbours": [{"element": "S", "count": 4, "mean_charge": -0.92, "in_the_perfect_crystal": -0.94}]}, "−1": {"guest": 0.61, "atom_that_it_replaces": 0.94, "nearest_neighbours": [{"element": "S", "count": 4, "mean_charge": -0.93, "in_the_perfect_crystal": -0.94}]}}}, "second_code": {"method": "Our DFT code repeated the stable states in r²SCAN+rVV10 as single points on VASP's structures and spins, with its own PAW files and its own energies of the elements. It then searched each for a lower electronic state, with the spin free and the atoms held. The structures, the band edges, any change in a larger supercell and any hydrogen-like estimate are taken from the first calculation, so those aren't checked.", "levels_above_valence_band": {"(+1/0)": {"VASP_eV": 0.46, "dft_eV": 0.45, "difference_as_percent_of_the_gap": -0.4}, "(0/−1)": {"VASP_eV": 2.17, "dft_eV": 2.22, "difference_as_percent_of_the_gap": 2.3}}, "formation_energy_from_the_elements_in_mid_gap": {"VASP_eV": 1.22, "dft_eV": 1.25, "difference_as_percent": 2.7}, "search_by_charge": {"+1": "It found no state more than 0.05 eV lower.", "0": "It found no state more than 0.05 eV lower.", "−1": "It found no state more than 0.05 eV lower."}}}, "HSE06": {"method": {"name": "HSE06 supercell at one k-point, with the atoms relaxed from where r²SCAN+rVV10 left them after a search in PBEsol, and corrected for its size, with r²SCAN+rVV10's changes of energy in a larger supercell of 96 atoms", "program": "Our DFT code, after the semilocal runs in VASP 6.6.1, with our own scripts for the search, the relaxations and the size correction", "known_error": "As it's run here, against 45 measured levels of 3d metals on a site (19 in Si or Ge), this method was 0.18 eV off on average, or 16% of the gap (101% at worst), where guessing mid-gap is 24% off. Any that it didn't find in the gap (7) count as at its edge. That missed our pass mark, since it often mistook the change from one guest to another. As it's run here, 30 levels of 3d metals were 0.18 eV from measured ones on average, or 21% of their mean depth. Any that it didn't find in the gap (5) count as at its edge. The tests of the method as it's run here weren't blind: the calculation, and our rules for which values count, were refined after results on those cases had been seen, though nothing was fitted to them."}, "values": {"host_band_gap_eV": 2.23, "stable_charges": [0], "transition_levels": []}}, "DD-RSH-CAM": {"method": {"name": "DD-RSH-CAM supercell at one k-point, with the atoms relaxed from where r²SCAN+rVV10 left them after a search in PBEsol, and also from where the other hybrid did, and corrected for its size, with r²SCAN+rVV10's changes of energy in a larger supercell of 96 atoms", "program": "Our DFT code, after the semilocal runs in VASP 6.6.1, with our own scripts for the search, the relaxations and the size correction", "known_error": "As it's run here, against 42 measured levels of 3d metals on a site (19 in Si or Ge), this method was 0.23 eV off on average, or 19% of the gap (89% at worst), where guessing mid-gap is 24% off. Any that it didn't find in the gap (7) count as at its edge. That missed our pass mark, since it often mistook the change from one guest to another. It gave no value for 3 more. As it's run here, 27 levels of 3d metals were 0.44 eV from measured ones on average, or 51% of their mean depth. We count that as a miss. Any that it didn't find in the gap (7) count as at its edge. It gave no value for 3 more, which may be the harder ones. The tests of the method as it's run here weren't blind: the calculation, and our rules for which values count, were refined after results on those cases had been seen, though nothing was fitted to them."}, "values": {"host_band_gap_eV": 2.81, "stable_charges": [0], "transition_levels": []}}}, "agreement": "The functionals r²SCAN+rVV10, HSE06 and DD-RSH-CAM disagree on whether this defect can turn positive (a donor level) or negative (an acceptor level): in r²SCAN+rVV10 it is stable at a charge of +1, 0 and −1; in HSE06 and DD-RSH-CAM at 0. A level counts here however deep it is, and needn't dope the crystal. No level has a value in two of them. These results aren't independent: the hybrids start from r²SCAN+rVV10's structures and spins, or from each other's, and try no other charge, and r²SCAN+rVV10 takes HSE06's band edges.", "formation_energy_from_the_elements_in_mid_gap": {"about": "The guest comes from its element at 0 K, and any atom that it replaces returns to its own, so no compound limits their chemical potentials. The Fermi level is in the middle of HSE06's gap, and each method has its own lowest charge there. The elements have r²SCAN's structures and magnetic orders in each method, but for weak moments and moves worth under 0.05 eV, and any change that r²SCAN found in a larger supercell is added in each. Unless it's noted otherwise, the r²SCAN and rev-vdW-DF2 values are VASP's, shifted by our DFT code's difference from it on single points in r²SCAN. The HSE06 value comes from the same code and supercells as its levels, with no dispersion forces. The rev-vdW-DF2 value comes from single points in VASP on r²SCAN's structures and spins, at each charge within 0.5 eV of the lowest in r²SCAN. HSE06's and rev-vdW-DF2's formation energies haven't been checked against measurements. HSE06's value rests on elemental Ni, and a hybrid is poorly suited to a magnetic metal.", "r²SCAN+rVV10": {"program": "VASP, shifted towards our DFT code", "charge": 0, "energy_eV": 1.25}, "HSE06": {"program": "our DFT code", "charge": 0, "energy_eV": 0.43, "by_charge_with_fermi_level_at_valence_band_top_eV": {"0": 0.43}}, "rev-vdW-DF2": {"program": "VASP, shifted towards our DFT code", "charge": 0, "energy_eV": 1.5}, "agreement": {"on_the_sign": "they agree", "spread_eV": 1.07, "spread_as_percent_of_the_mean_size": 101}}, "explaining_quantities": {"about": "These are for the first supercell, and the charges that came out stable, except those whose energy is only an estimate. Each functional relaxes from the last one's structure, and stops once it's predicted to gain under 8 meV more (16 in r²SCAN, after its first step), so distances may be a few hundredths of an Å off its own minimum, or still the last one's. One k-point can split bonds that should be equal, by as much as 6% for a soft centre in a narrow gap, and so a splitting of that size doesn't show a real distortion. A guest's move off its site may be false too. Orbitals are Kohn–Sham ones at the supercell's one k-point, which misses the band edges, and count from that functional's own valence-band top with no correction for the cell's charge, so they aren't transition levels. The nearest atoms needn't all be bonded.", "host_band_edges_on_r²SCAN+rVV10's_structure_with_the_mean_potentials_aligned": {"r²SCAN+rVV10": {"valence_band_top_eV": 0.0, "conduction_band_bottom_eV": 1.6}, "HSE06": {"valence_band_top_eV": -0.38, "conduction_band_bottom_eV": 1.85}}, "host_static_permittivity_in_r²SCAN_principal_values": [8.5, 8.5, 9.1], "r²SCAN+rVV10": {"moments_and_shares": "within VASP's atomic spheres", "nearest_atoms_of_the_replaced_atom_Å": {"S": [2.53, 2.53, 2.53, 2.54]}, "by_charge": {"+1": {"no_atom_moved_in_this_functional": true, "nearest_atoms_Å": {"S": [2.25, 2.25, 2.25, 2.25]}, "guest_off_its_site_Å": 0.03, "largest_move_of_a_host_atom_Å": 0.3, "the_cell's_moment_μB": 3, "moment_on_the_guest_μB": 1.55, "highest_filled_orbital": {"eV": -0.21, "percent_on_the_guest": 4}, "lowest_empty_orbital": {"eV": 0.45, "percent_on_the_guest": 62}}, "0": {"nearest_atoms_Å": {"S": [2.3, 2.3, 2.31, 2.31]}, "guest_off_its_site_Å": 0.1, "largest_move_of_a_host_atom_Å": 0.3, "the_cell's_moment_μB": 2, "moment_on_the_guest_μB": 1.48, "highest_filled_orbital": {"eV": 0.04, "percent_on_the_guest": 54}, "lowest_empty_orbital": {"eV": 1.39, "percent_on_the_guest": 82}}, "-1": {"nearest_atoms_Å": {"S": [2.28, 2.29, 2.29, 2.3]}, "guest_off_its_site_Å": 0.06, "largest_move_of_a_host_atom_Å": 0.29, "the_cell's_moment_μB": 1, "moment_on_the_guest_μB": 0.94, "highest_filled_orbital": {"eV": 1.85, "percent_on_the_guest": 83}, "lowest_empty_orbital": {"eV": 2.58, "percent_on_the_guest": 4}}}}, "HSE06": {"moments_and_shares": "Hirshfeld's and Voronoi's, in our DFT code", "nearest_atoms_of_the_replaced_atom_Å": {"S": [2.53, 2.53, 2.53, 2.54]}, "by_charge": {"0": {"nearest_atoms_Å": {"S": [2.34, 2.34, 2.34, 2.35]}, "guest_off_its_site_Å": 0.09, "largest_move_of_a_host_atom_Å": 0.25, "the_cell's_moment_μB": 2, "moment_on_the_guest_μB": 1.68, "highest_filled_orbital": {"eV": -0.18, "percent_on_the_guest": 2}, "lowest_empty_orbital": {"eV": 2.71, "percent_on_the_guest": 75}}}}, "DD-RSH-CAM": {"moments_and_shares": "Hirshfeld's and Voronoi's, in our DFT code", "nearest_atoms_of_the_replaced_atom_Å": {"S": [2.53, 2.53, 2.53, 2.54]}, "by_charge": {"0": {"nearest_atoms_Å": {"S": [2.38, 2.38, 2.38, 2.39]}, "guest_off_its_site_Å": 0.06, "largest_move_of_a_host_atom_Å": 0.19, "the_cell's_moment_μB": 2, "moment_on_the_guest_μB": 1.88, "highest_filled_orbital": {"eV": -0.2, "percent_on_the_guest": 1}, "lowest_empty_orbital": {"eV": 3.79, "percent_on_the_guest": 1}}}}}, "structure": {"host": {"relaxed_in": "r²SCAN+rVV10", "relaxed_by": "our DFT code", "cell": {"a": 4.144, "c": 6.736}, "sites": [["Cd", "2b", "1/3", "2/3", 0], ["S", "2b", "1/3", "2/3", 0.3768]], "starting_structure": "a measured one from the Crystallography Open Database"}, "defect_in_r²SCAN+rVV10": {"supercell_vectors_Å": [[8.287, 0.0, -6.736], [-4.144, 7.177, -6.736], [4.144, 7.177, 6.736]], "the_16_nearest_atoms_from_the_guest_by_charge_Å": {"+1": [["S", 1.84, -1.05, -0.74], ["S", -1.84, -1.05, -0.75], ["S", 0.02, 2.12, -0.75], ["S", 0.03, 0.01, 2.25], ["Cd", -2.02, -1.17, 3.31], ["Cd", -2.01, -1.16, -3.35], ["Cd", 0.02, 2.39, 3.3], ["Cd", -4.08, 0.01, 0.02], ["Cd", 2.08, -1.17, 3.31], ["Cd", -2.03, -3.55, -0.04], ["Cd", 0.03, 2.36, -3.34], ["Cd", 2.06, -1.17, -3.33], ["Cd", -2.05, 3.54, -0.04], ["Cd", 2.05, -3.55, 0.01], ["Cd", 2.07, 3.54, 0.02], ["Cd", 4.11, 0.02, -0.04]], "0": [["S", -0.14, 2.19, -0.67], ["S", 1.83, -1.21, -0.7], ["S", -1.93, -1.07, -0.67], ["S", -0.09, 0.0, 2.31], ["Cd", -0.08, 2.34, -3.23], ["Cd", 4.0, -0.05, 0.01], ["Cd", 1.93, 3.51, 0.08], ["Cd", 1.98, -1.22, -3.26], ["Cd", -2.1, -1.18, -3.23], ["Cd", 1.94, -1.18, 3.34], ["Cd", -0.09, 2.33, 3.35], ["Cd", -2.12, -3.54, 0.0], ["Cd", -2.1, -1.19, 3.35], ["Cd", 1.98, -3.64, 0.07], ["Cd", -4.14, -0.03, 0.07], ["Cd", -2.18, 3.56, 0.03]], "-1": [["S", 1.81, -1.13, -0.81], ["S", -0.05, 2.13, -0.82], ["S", -1.86, -1.07, -0.8], ["S", -0.02, -0.02, 2.3], ["Cd", 1.94, 3.49, -0.04], ["Cd", 4.0, -0.07, -0.1], ["Cd", -0.02, 2.3, 3.29], ["Cd", 1.99, -1.18, 3.29], ["Cd", -2.03, -1.17, 3.29], ["Cd", -4.05, -0.04, -0.05], ["Cd", -2.04, 3.51, -0.09], ["Cd", -2.06, -3.5, -0.09], ["Cd", 2.03, -3.53, -0.05], ["Cd", -2.04, -1.19, -3.32], ["Cd", -0.02, 2.36, -3.33], ["Cd", 2.04, -1.2, -3.32]]}}}, "notes": {"on all the methods": ["Charges from +4 to −2 were calculated, in a supercell of 48 atoms whose images lie 10.7 Å apart. There, at one mean-value k-point, away from Γ, VASP relaxed 54 defect structures with PBEsol, and then, with r²SCAN+rVV10, the best at each charge that the defect held. A relaxation stops, often at its first step in the second functional, once it is predicted to gain under 4 meV more in the first or 8 meV in the second (16 after its first step), and that gain is counted. One that runs out of steps may have up to 50 meV left. The size correction (after Kumagai and Oba) uses a static permittivity of 8.5 to 9.1 by axis. Of the structures in PBEsol, 12 began from random distortions, at charges of +1, 0 and −1. Where PBEsol left other forms near the best there, the lowest few were relaxed in r²SCAN+rVV10 too. Last, two in PBEsol began from the best structure of a nearby charge. That stage found no clearly lower state that is counted.", "An electron that might trap itself beside it wasn't sought.", "Only the nearest neighbours are listed, so longer bonds may be left out.", "Every value leaves out spin–orbit coupling, which in r²SCAN+rVV10 hardly changes the host's gap.", "The host was relaxed with its symmetry kept. On a coarser k-mesh that both codes took, VASP's gap with the supercell's PAW files differs from our DFT code's in HSE06 by −0.007 eV (−0.3%), and in DD-RSH-CAM by +0.011 eV (+0.4%).", "DD-RSH-CAM's share of exact exchange comes from the electronic permittivity in r²SCAN, and wasn't made self-consistent. Fitted to the screening in the random-phase approximation on r²SCAN's bands, its inverse range is 1.25 Å⁻¹.", "The search can still miss a lower structure. In 91 settled defects of a random sample, twelve further random starting structures at each charge that they held lowered the least energy at some Fermi level by over 0.1 eV in 11, in r²SCAN's first supercell. The median of those falls was 0.4 eV (17% of the gap), and the largest 1.9 eV. Counting unstable charges too, 27 of 424 states fell by over 0.1 eV. This record's values include no such further random structures.", "To scale any error here, 0.1 eV is 4.5% of this crystal's gap in HSE06. The tests and other runs of ours that the methods' notes cite mostly used earlier builds of the programs."], "on r²SCAN+rVV10": ["Aligned by the mean electrostatic potential, HSE06's valence-band top lies 0.38 eV below r²SCAN+rVV10's, and its conduction-band bottom 0.26 eV above r²SCAN+rVV10's, whose gap is 1.60 eV with the supercell's settings. Unless it is said below, a deep level stays put while those edges move, so its depth changes by that edge's shift.", "With r²SCAN+rVV10, VASP also relaxed the states that are stable or nearly so in a larger supercell, of 96 atoms whose images lie 13.5 Å apart, and corrected them likewise. That changed their energies by −0.03 eV at +1, 0.00 eV at 0 and −0.03 eV at −1. The results include those changes, while the structures and the relaxation that follows a capture are the first cell's. Any other charge takes the change of the nearest one that was repeated. Counting from the valence-band top, the first cell alone gave (+1/0) at 0.43 eV; (0/−1) at 2.19 eV.", "At a charge of 0, with two unpaired electrons and 83% of the atoms' spin on one Ni, it has 4 S at 2.31 Å, where Cd had 4 S at 2.53 Å. At a charge of −1, with one unpaired electron and 89% of the atoms' spin on one Ni, it has 4 S at 2.29 Å, where Cd had 4 S at 2.53 Å. At a charge of +1, with three unpaired electrons and 63% of the atoms' spin on one Ni, it has 4 S at 2.25 Å, where Cd had 4 S at 2.53 Å.", "At a charge of +1 the defect can capture an electron from the conduction-band bottom, which frees 1.77 eV. The atoms then move, by 2.4 amu^½ Å in mass-weighted distance, and give 0.30 eV to phonons, so the emission peaks at 1.47 eV. Of that relaxation, 0.11 eV is the correction for the cell's size, mostly for the ions' polarisation beyond it. The motion and its forces are only those within the cell. By the forces that set off that motion, the phonons' mean energy is 32 meV, and so the Huang–Rhys factor is 9.3. That makes the band 0.23 eV wide at half its height in the cold, and 0.31 eV at 300 K. The two states' parabolas cross 1.8 eV up, which is the classical barrier to capture without light. Any error in HSE06's gap passes into these energies. Stiff modes rule the phonons' mean energy, so the Huang–Rhys factor is a lower bound. This isn't the light of a transition within Ni's own d or f shells, which wasn't calculated. In our tests of an earlier version of this method in GaN, emission peaks were 0.15 to 0.9 eV too low, or 4 to 26% of its gap.", "Where Ni has a partly filled d or f shell, its levels are less sure, since r²SCAN misplaces such a shell.", "With the Fermi level at the valence-band top, the formation energy is 1.84 eV at a charge of +3 and 6.21 eV at −2. By these runs those charges are never stable, and in a larger cell the defect may not keep them.", "No formation energy is given at a charge of +4, where the spin that lay lowest in PBEsol had some of its charge in a band, so that the one that was kept may be an excited state.", "The level (0/−1) lies inside r²SCAN's own conduction band, and would leave the gap if it moved with that edge to HSE06's. The level (0/−1) lies so near the conduction-band bottom that the charge −1 may not be stable.", "The chemical potentials rest on energies at 0 K in r²SCAN+rVV10, by our DFT code, of the elements, the host and any competing phases, each relaxed within its symmetry and searched for lower magnetic states in small cells. Those phases were picked from lists of known and predicted crystals by earlier calculations and learned potentials' estimates, so one may have been missed. Unmeasured cells that seem to be only the host with a little of the guest weren't counted.", "The formation energy depends only on the difference between the two chemical potentials, and other pairs may give the same."], "on HSE06": ["Our DFT code then relaxed the perfect cell and eight of the defect's structures in HSE06, on the same lattice but without dispersion forces. The perfect cell's atoms hardly moved. The valence-band top and the gap of 2.23 eV are HSE06's by our DFT code for the crystal's own cell, whose atoms were relaxed likewise, but on a k-mesh and with its symmetry kept. That hardly changed the gap.", "At each structure's end our DFT code searched for a lower electronic state, with the net spin free. The atoms were held in that search, so it can miss a state that is lower only once they have moved. At a charge of +4 the state that counts is that search's, with opposed moments and no net spin, and lies 0.75 eV below the state with no net spin from which the search began, which is part of its gain on relaxing. At a charge of +3 the state that counts is that search's, with three unpaired electrons, and lies 0.19 eV below the state with one unpaired electron from which the search began, which is part of its gain on relaxing. At a charge of +2 it found a state 0.61 eV lower, with a net moment of 2.0 μB, which isn't counted, since a carrier is in a band or a wide orbital there, which gains too much by exchange with itself in so small a cell. At a charge of −2 it found a state 0.52 eV lower, with a net moment of 0.0 μB, which isn't counted, since a carrier is in a band or a wide orbital there, which gains too much by exchange with itself in so small a cell.", "With r²SCAN+rVV10, VASP also relaxed the states that are stable or nearly so in a larger supercell, of 96 atoms whose images lie 13.5 Å apart, and corrected them likewise. That changed their energies by −0.03 eV at +1, 0.00 eV at 0 and −0.03 eV at −1. HSE06 wasn't run in that cell, and its energies at those charges are given the same changes. Any other charge takes the change of the nearest one that was repeated.", "The defect is neutral at every Fermi level, with no level found in the gap. No positive state was found to be stable in the gap (though the crossing (+1/0) lies only 0.07 eV inside the valence band). No negative state was found to be stable in the gap (though the crossing (0/−1) lies only 0.08 eV inside the conduction band).", "Counting from the valence-band top, the study from r²SCAN+rVV10's energies, in the same gap, has (+1/0) at 0.46 eV; (0/−1) at 2.17 eV.", "At a charge of 0, with two unpaired electrons and 84% of the atoms' spin on one Ni, it has 4 S at 2.34 Å, where Cd had 4 S at 2.53 Å.", "The defect's own relaxation in HSE06 gained 0.82 eV at +4, 0.25 eV at +3, 0.08 eV at +2, 0.02 eV at +1, 0.04 eV at 0, 0.07 eV at −1 and 0.03 eV at −2.", "Where Ni has a partly filled d or f shell, its levels are less sure, since its starting structures and spins come from semilocal functionals, and a hybrid too can misplace such a shell."], "on DD-RSH-CAM": ["Our DFT code then relaxed the perfect cell and nine of the defect's structures in DD-RSH-CAM, on the same lattice but without dispersion forces. The perfect cell's atoms hardly moved. The valence-band top and the gap of 2.81 eV are DD-RSH-CAM's by our DFT code for the crystal's own cell, whose atoms were relaxed likewise, but on a k-mesh and with its symmetry kept. That hardly changed the gap. DD-RSH-CAM's share of exact exchange falls from 100% at short range to 18% at long range, which is the inverse of the crystal's electronic permittivity, and is half way between at 0.4 Å.", "At each structure's end our DFT code searched for a lower electronic state, with the net spin free. The atoms were held in that search, so it can miss a state that is lower only once they have moved. At a charge of +4 the state that counts is that search's, with two unpaired electrons, and lies 1.63 eV below the state with no net spin from which the search began, which is part of its gain on relaxing. At a charge of +3 the state that counts is that search's, with three unpaired electrons, and lies 0.96 eV below the state with one unpaired electron from which the search began, which is part of its gain on relaxing. At a charge of −1 it found a state 0.17 eV lower, with a net moment of 1.0 μB, which isn't counted, since a carrier is in a band or a wide orbital there, which gains too much by exchange with itself in so small a cell. At a charge of −2 it found a state 1.68 eV lower, with a net moment of 2.0 μB, which isn't counted, since a carrier is in a band or a wide orbital there, which gains too much by exchange with itself in so small a cell.", "At a charge of +1 the defect was also relaxed from the structure and spin that it has in HSE06, which gave no clearly lower state that it holds tightly.", "With r²SCAN+rVV10, VASP also relaxed the states that are stable or nearly so in a larger supercell, of 96 atoms whose images lie 13.5 Å apart, and corrected them likewise. That changed their energies by −0.03 eV at +1, 0.00 eV at 0 and −0.03 eV at −1. DD-RSH-CAM wasn't run in that cell, and its energies at those charges are given the same changes. Any other charge takes the change of the nearest one that was repeated.", "The defect is neutral at every Fermi level, with no level found in the gap. No positive state was found to be stable in the gap (though the crossing (+3/0) lies only 0.15 eV inside the valence band). No negative state was found to be stable in the gap.", "Counting from the valence-band top, the study from r²SCAN+rVV10's energies, in HSE06's gap of 2.2 eV, has (+1/0) at 0.46 eV; (0/−1) at 2.17 eV. That puts (+1/0) 1.77 eV and (0/−1) 0.06 eV below HSE06's conduction-band bottom.", "At a charge of 0, with two unpaired electrons and 94% of the atoms' spin on one Ni, it has 4 S at 2.38 Å, where Cd had 4 S at 2.53 Å.", "In DD-RSH-CAM some of the charge is in a band at a charge of +2 and +1, so those are left out.", "The defect's own relaxation in DD-RSH-CAM gained 3.43 eV at +4, 1.53 eV at +3, 0.13 eV at 0, 0.16 eV at −1 and 0.43 eV at −2.", "Where Ni has a partly filled d or f shell, its levels are less sure, since its starting structures and spins come from semilocal functionals, and a hybrid too can misplace such a shell.", "These further numbers aren't settled. A state at a charge of +1 isn't counted, since some of the charge is in a band. If it is counted, then by DD-RSH-CAM's own states, at +4, +3, +2, +1, 0, −1 and −2, (+1/0) lies 0.07 eV above the valence-band top. The energy of so spread a hole depends on the cell. At its one k-point, the perfect crystal's highest filled level lies 0.19 eV below the valence-band top, and the hole gains up to 0.31 eV by exchange with itself."]}, "run_times": ["HSE06 single point, with a search for lower states, in our DFT code (48 atoms): 313 s on 8 vCPUs (Intel Xeon).", "HSE06 relaxation, with a search for lower states, in our DFT code, 10 runs (48 atoms): 149 to 5,101 s each on 8 vCPUs (AMD EPYC, Intel Xeon).", "HSE06 band edges of the host in our DFT code (4 atoms): 19 s on 16 vCPUs (Intel Xeon).", "HSE06 relaxation of the host's own cell in our DFT code (4 atoms): 7 s on 8 vCPUs (AMD EPYC).", "DD-RSH-CAM single point, with a search for lower states, in our DFT code (48 atoms): 249 s on 8 vCPUs (AMD EPYC).", "DD-RSH-CAM relaxation, with a search for lower states, in our DFT code, 11 runs (48 atoms): 168 to 25,385 s each on 8 vCPUs (AMD EPYC, Intel Xeon).", "DD-RSH-CAM band edges of the host in our DFT code (4 atoms): 16 s on 16 vCPUs (Intel Xeon).", "DD-RSH-CAM relaxation of the host's own cell in our DFT code (4 atoms): 24 s on 8 vCPUs (Intel Xeon).", "HSE06 single point of a reference in our DFT code, 2 runs (1 to 2 atoms): 22 to 94 s each on 8 vCPUs (AMD EPYC).", "r²SCAN+rVV10 single point, with a search for lower states, in our DFT code, 4 runs (48 atoms): 122 to 298 s each on 8 vCPUs (Intel Xeon).", "r²SCAN+rVV10 single point of a reference in our DFT code, 2 runs (1 to 2 atoms): 5 s each on 8 vCPUs (AMD EPYC)."]}